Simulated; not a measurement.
{"formula": "MgRh6Ga5", "space_group": "Immm", "property": "orbital make-up of the electronic states", "method": {"name": "r²SCAN, with Löwdin's projections of the states", "program": "our DFT code", "known_error": "In our tests on 61 crystals, our DFT code and VASP agreed within 0.05 eV on a centre and 1 point on a share nine times in ten, but another choice of orbitals often changes a share by 10 to 60% of itself, and typically moves a centre by 0.1 eV, or by 0.3 for an early metal's d and 0.7 for a metal's p."}, "notes": ["Our DFT code projects the states on free atoms' orbitals, made orthogonal by Löwdin's method, and our own script averages over energy, so counts and shares are approximate.", "A shell's centre is the mean energy of the middle 80% of its filled states, over all its element's atoms, and its marks are the means around their 10% and 90% points. Its count includes its share of the bonds, so a formally empty shell has one too.", "Energies are from the Fermi level, and states are counted down to −12 eV, or −17 for Ga 4s and Ga 4p. A shell may have gaps between its marks, so its centre is a mean and needn't be a level. Weight in a distant band can pull a mark far out, and the centre too.", "Densities of states are of both spins, and are converged to about 5%, except beside narrow peaks and in dips. Those at the Fermi level are averaged over about 0.1 eV, so beside a steep edge they take in its tail.", "The rest of the states lies in shells that aren't named, such as most elements' outer s, or in no orbital, as between the atoms. Most metals' empty p shells aren't projected on, so their neighbours' counts and shares take in part of that weight."], "structure": {"cell": {"a": 4.253, "b": 6.026, "c": 12.75}, "sites": [["Mg", "2a", 0, 0, 0], ["Rh", "4h", 0, 0.2398, 0.5], ["Rh", "8l", 0, 0.255, 0.1703], ["Ga", "2d", 0.5, 0, 0.5], ["Ga", "4i", 0, 0, 0.3318], ["Ga", "4j", 0.5, 0, 0.1605]], "relaxed_in": "r²SCAN", "starting_structure": "a calculated one from the Alexandria database"}, "values": {"filled_shells": {"Rh 4d": {"electrons_per_atom": 8.5, "centre_eV": -3.01, "lower_mark_eV": -5.4, "upper_mark_eV": -1.5}, "Ga 4s": {"electrons_per_atom": 1.0, "centre_eV": -8.03, "lower_mark_eV": -10.1, "upper_mark_eV": -4.7}, "Ga 4p": {"electrons_per_atom": 2.1, "centre_eV": -4.56, "lower_mark_eV": -8.3, "upper_mark_eV": -1.7}}, "states_at_the_fermi_level_per_eV_per_atom": 0.15, "mean_states_per_eV_per_atom_in_ranges_from_the_fermi_level": {"−1.5 to 0 eV": 0.34, "−0.3 to 0 eV": 0.16, "0 to 0.3 eV": 0.19, "0 to 1.5 eV": 0.42}, "shares_at_the_fermi_level_percent": {"Rh 4d": 65, "Ga 4p": 25, "Ga 4s": 3, "the rest": 7}, "states_at_the_fermi_level_per_eV_per_atom_of_its_element": {"Rh 4d": 0.19, "Ga 4s": 0.01, "Ga 4p": 0.089}}, "ground_state": {"method": "r²SCAN", "program": "our DFT code", "energy_above_hull_meV_per_atom": 0, "magnetic_order": "none"}, "notes_on_the_results": {"notes": ["Within 1.5 eV of the Fermi level the density of states, per eV and atom and averaged over about 0.1 eV, is highest (1.15) at the lower end of that range. Within 1.5 eV of the Fermi level it is lowest (0.15) at −0.10 eV."]}, "run_times": {"this_property": ["Our DFT code, r²SCAN single point with density of states (12 atoms, 9×9×9 k-mesh, 16×16×16 k-mesh for the density of states): 72 s on 16 vCPUs (AMD EPYC)."]}}